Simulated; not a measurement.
{"formula": "C22H18Ag4N4O8", "space_group": "P-1", "property": "refractive index and optical absorption", "method": {"name": "r²SCAN+rVV10 by independent particles, moved to HSE06's gap, without excitons, local fields, phonons or spin–orbit coupling", "program": "dft", "known_error": "In our tests on 54 crystals with direct gaps over 1.2 eV, it missed the refractive index measured below the gap by 3% on average, while Abbe numbers were about a quarter too high, and absorption near the edge was often only half the measured."}, "notes": ["Local fields, which are strong in a molecule or a molecular ion, would lower the index most along its bonds, and can halve the birefringence, though they hardly changed a carbonate's.", "The onsets share the error of HSE06's gap. In our tests on 80 compounds of Cu or Ag, HSE06 missed the measured gap by 0.35 eV on average, and was usually too narrow.", "Coordinates of k are in the reciprocal axes of the conventional cell.", "The remaining notes are on the crystal's structure and ground state.", "r²SCAN+rVV10 puts Cu's and Ag's filled d levels too high, so such a compound's gap is typically 0.6 to 1.1 eV too narrow, and can close."], "values": {"refractive_index_at_long_wavelengths": 1.87, "electronic_permittivity": 3.5, "refractive_index_at_589_nm": 1.93, "refractive_index_at_589_nm_by_polarisation": {"at 22° from a": 1.73, "at 55° from c": 1.97, "at 29° from b": 2.09}, "birefringence_at_long_wavelengths": 0.308, "birefringence_at_589_nm": 0.362, "abbe_number": 17, "onset_of_direct_absorption_at_1_per_μm_eV": 3.11, "onset_above_band_gap_eV": 0.04, "onset_of_direct_absorption_at_10_per_μm_eV": 3.95, "direct_absorption_at_589_nm_per_μm": 0, "efficiency_of_an_ideal_solar_cell_0.5_μm_thick_by_direct_absorption_percent": 3.2}, "structure": {"cell": {"a": 6.262, "b": 9.057, "c": 10.634, "alpha": 64.05, "beta": 81.54, "gamma": 83.21}, "sites": [["Ag", "2i", 0.1539, 0.133, 0.2656], ["Ag", "2i", 0.2861, 0.0095, 0.6351], ["C", "2i", 0.1874, 0.7561, 0.5206], ["C", "2i", 0.2075, 0.4034, 0.9232], ["C", "2i", 0.2279, 0.2321, 0.9368], ["C", "2i", 0.2416, 0.9515, 0.0718], ["C", "2i", 0.2576, 0.2018, 0.8174], ["C", "2i", 0.2739, 0.9218, 0.9525], ["C", "2i", 0.2998, 0.7542, 0.9579], ["C", "2i", 0.3129, 0.5412, 0.4359], ["C", "2i", 0.3563, 0.6279, 0.5092], ["C", "2i", 0.3785, 0.3262, 0.3493], ["C", "2i", 0.4518, 0.4136, 0.4261], ["O", "2i", 0.0861, 0.8378, 0.4151], ["O", "2i", 0.1588, 0.7664, 0.6368], ["O", "2i", 0.2959, 0.4111, 0.2382], ["O", "2i", 0.3934, 0.1687, 0.4047], ["N", "2i", 0.2183, 0.1039, 0.0644], ["N", "2i", 0.2797, 0.0504, 0.8249], ["H", "2i", 0.0777, 0.4752, 0.8593], ["H", "2i", 0.175, 0.7393, 0.9028], ["H", "2i", 0.1782, 0.4041, 0.0266], ["H", "2i", 0.1637, 0.5724, 0.3869], ["H", "2i", 0.2318, 0.8513, 0.1768], ["H", "2i", 0.2627, 0.3033, 0.7132], ["H", "2i", 0.2906, 0.6579, 0.0652], ["H", "2i", 0.3564, 0.4653, 0.8695], ["H", "2i", 0.4547, 0.7378, 0.901]], "relaxed_in": "r²SCAN+rVV10", "starting_structure": "a measured one from the Crystallography Open Database"}, "ground_state": {"method": "r²SCAN+rVV10", "program": "dft", "energy_above_hull_meV_per_atom": 245, "magnetic_order": "none"}, "notes_on_the_results": {"notes": ["Every transition is moved up by 1.19 eV, which makes the least direct gap 3.11 eV, as in HSE06. The band gap in HSE06 is 3.07 eV, and without phonons nothing is absorbed between the two.", "The transition across r²SCAN+rVV10's least direct gap, at a point near k = (−0.1, 0.32, 0.4), is weak: its Kane energy 2|p|²/m is 0.04 eV, as a mean over polarisations. The first transition at that point whose mean Kane energy is 1 eV or more lies 2.23 eV higher.", "Some polarisation reaches 1 per μm at 3.11 eV, and at 3.74 eV all of them do, a spread of 0.62 eV. The first polarisation lies at 28° from c and the last at 37° from b, 70° apart.", "Up to 10 eV, the mean ε₂, smoothed by 0.1 eV, has peaks of 3.5 at 5.2 eV, 3.8 at 6.3 eV, 2.2 at 7.4 eV and 3.2 at 8.5 eV.", "Sunlight (AM1.5G) offers 1.5 mA/cm² above the band gap of 3.07 eV, of which a film 500 nm thick on a mirror, with no reflection at its front, absorbs 1.3. With only the radiative loss of a perfect absorber with that gap, a film's efficiency would be 3.2%."]}, "run_times": {"this_property": ["HSE06 single point with band energies (56 atoms, 24 k-points, bands at 6 k-points): 39 s on 32 vCPUs (AMD EPYC).", "r²SCAN+rVV10 single point with independent-particle optics (56 atoms, 36 k-points, 18-point k-mesh for the optics, 257 bands, k·p interpolation between the k-points): 45 s on 16 vCPUs (AMD EPYC).", "r²SCAN+rVV10 single point with independent-particle optics (56 atoms, 36 k-points, 1 k-point for the optics, 72 empty bands): 35 s on 16 vCPUs (AMD EPYC).", "Together these used 42 vCPU-minutes."]}}